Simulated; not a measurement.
{"formula": "Sr5Nb4O15", "space_group": "P-3c1", "property": "relaxed structure and ground state", "method": {"name": "r²SCAN0", "program": "dft", "in_general": "The crystal is relaxed with density functional theory in a plane-wave PAW code, using r²SCAN0, a hybrid of r²SCAN with a quarter of exact exchange, with spin. DFT starts from a learned potential's guess (PET-MAD or PET-OMat) where that lies near the starting structure, and from the starting structure too where the guess goes far. A few collinear magnetic orders are tried wherever a moment survives, and the relaxation keeps the starting symmetry unless such an order lowers it. All this is at 0 K, for perfectly ordered crystals, without zero-point energy, spin–orbit coupling, a Hubbard U or long-range dispersion forces. Here r²SCAN relaxes each crystal first and searches its magnetic orders. r²SCAN0 then relaxes it again on a coarser k-mesh, and its energy is corrected to the usual mesh by the change that r²SCAN shows between the two. In HSE06, where we tested it, that leaves an error of about 2 meV per atom in an insulator, and up to 20 in a metal. Where both functionals give a crystal no moments and a gap of over 0.15 eV, and r²SCAN shows that the coarser mesh displaces its structure, that is corrected in the same way."}, "values": {"volume_Å3_per_atom": 13.1, "density_g_per_cm3": 5.54, "formation_energy_eV_per_atom": -3.24, "band_gap_eV": 5.58, "least_direct_gap_eV": 5.6, "magnetic_order": "none"}, "structure": {"cell": {"a": 5.637, "c": 22.85}, "sites": [["Sr", "2a", 0, 0, 0.25], ["Sr", "4d", "1/3", "2/3", 0.0294], ["Sr", "4d", "1/3", "2/3", 0.3582], ["Nb", "4c", 0, 0, 0.0908], ["Nb", "4d", "1/3", "2/3", 0.1972], ["O", "6f", 0.4593, 0, 0.25], ["O", "12g", 0.1039, 0.3314, 0.4441], ["O", "12g", 0.1224, 0.3326, 0.6542]], "relaxed_in": "r²SCAN0", "starting_structure": "a measured one from the Crystallography Open Database", "before_relaxation": {"space_group": "P-3c1", "cell": {"a": 5.666, "c": 22.968}, "sites": [["Sr", "2a", 0, 0, 0.25], ["Sr", "4d", "1/3", "2/3", 0.0311], ["Sr", "4d", "1/3", "2/3", 0.3578], ["Nb", "4c", 0, 0, 0.0908], ["Nb", "4d", "1/3", "2/3", 0.1972], ["O", "6f", 0.4639, 0, 0.25], ["O", "12g", 0.1096, 0.3327, 0.4443], ["O", "12g", 0.1252, 0.3339, 0.6535]]}}, "measured": ["Measured at an unlisted temperature: a = 5.666 Å and c = 22.968 Å (Teneze et al., Zeitschrift für Kristallographie - New Crystal Structures 215, 11, 2000; COD 8101224). The relaxed volume is 1.5% smaller. In the measured cell, the relaxed fractional coordinates put every atom within 0.04 Å of its measured place."], "notes_on_the_results": {"notes": ["Relaxed Sr₅Nb₄O₁₅: space group P-3c1, 48 atoms in the primitive cell, 13.10 Å³ per atom, 5.54 g/cm³", "Neighbours: Sr1 has 12 O (3 at 2.59, 6 at 2.74 and 3 at 3.05 Å) [SrO₁₂ cuboctahedron]. Sr2 has 12 O (6 at 2.54 to 2.57 and 6 at 3.22 to 3.29 Å) [distorted SrO₁₂ anticuboctahedron]. Sr3 has 12 O (6 at 2.58 to 2.59 and 6 at 2.97 to 3.08 Å) [distorted SrO₁₂ cuboctahedron]. Nb1 has 6 O (3 at 1.84 and 3 at 2.19 Å) [NbO₆ octahedron, uneven bonds, angles 81 to 103°]. Nb2 has 6 O (3 at 1.92 and 3 at 2.04 Å) [NbO₆ octahedron, angles 87 to 96°]. O1 has 2 Nb at 2.04 Å (167° apart) and 4 Sr (1 at 2.59, 2 at 2.97 and 1 at 3.05 Å). O2 has 1 Nb at 1.84 Å and 3 Sr (1 at 2.54, 1 at 2.57 and 1 at 2.58 Å). O3 has 2 Nb at 1.92 and 2.19 Å (163° apart) and 4 Sr (2 at 2.59 to 2.74 and 2 at 3.08 to 3.29 Å). The shortest Sr–Nb distance is 3.46 Å and Sr–Sr 3.52 Å.", "Formation energy: −3.240 eV per atom, from fcc Sr (space group Fm-3m, ferromagnetic in the lowest state that our search found in r²SCAN0, unlike the real metal), bcc Nb (space group Im-3m) and O₂ molecules.", "Magnetism: no moments.", "r²SCAN had relaxed the crystal to 13.32 Å³ per atom.", "Band gap (r²SCAN0): 5.58 eV, indirect, from M to Γ. The least direct gap is 5.60 eV, at Γ. On this structure r²SCAN's gap is 3.52 eV, and its least direct gap is 3.55 eV."]}, "run_times": {"this_calculation": ["The learned potential PET-MAD, first guess at the structure, which DFT may not use (48 atoms): 15 s on 4 vCPUs (AMD EPYC).", "r²SCAN single point, 3 runs (48 atoms): from 9 s (9 k-points) to 2.7 min (98 k-points) on 4 vCPUs, summing to 3.3 min.", "r²SCAN single point (48 atoms, 98 k-points): 20 s on 16 vCPUs (AMD EPYC).", "r²SCAN relaxation (48 atoms, 16 k-points, 6 steps): 27 s on 4 vCPUs (Intel Xeon 6975P-C).", "r²SCAN0 relaxation (48 atoms, 9 k-points, 8 steps): 98 s on 16 vCPUs (AMD EPYC).", "r²SCAN single point with band energies, 3 runs (48 atoms, 16 k-points): from 14 s (bands at 6 k-points) to 20 s (bands at 14 k-points) on 16 vCPUs, summing to 49 s.", "r²SCAN0 single point (48 atoms, 16 k-points): 56 s on 16 vCPUs (Intel Xeon).", "Together these used 75 vCPU-minutes."]}}